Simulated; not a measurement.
{"formula": "BaAl4", "space_group": "I4/mmm", "property": "surface energy and work function", "of": {"face": "(1 0 1)", "terminations": ["Al, with Al at 0.55 Å and Al at 1.57 Å beneath it as cut", "Ba, with Al at 1.06 Å beneath it as cut"]}, "method": {"name": "r²SCAN on a slab", "program": "dft", "known_error": "In our r²SCAN tests, work functions were 0.2 eV too low on average and up to 0.7 (37 faces of 16 crystals), and five elements' mean surface energies within 21% of measurement; compounds' are untested."}, "notes": ["The surface stress is rough: in our test on one face of a metal, it went from 0.8 to 1.9 N/m with the mesh and the thickness.", "The cut breaks 28.7 Ba–Al (3.50 to 3.64 Å) and 14.3 Al–Al (2.72 to 3.23 Å) bonds per nm², for the two new faces together.", "The slab's two sides differ, so its energy and stress are their means, and any pair of numbers is in the order of the terminations.", "The slab is bare and stoichiometric. A learned potential (PET-OMat) chose its cut and starting positions, from which r²SCAN relaxed it, with its middle held. A reconstruction may have been missed, and no other thickness was tried."], "values": {"mean_surface_energy_J_per_m2": 0.95, "work_function_eV": [4.44, 1.78], "mean_tensile_surface_stress_averaged_over_directions_N_per_m": 1.0, "outer_atoms_move_out_from_slab_middle_A": [{"Al": -0.24}, {"Ba": -0.07}]}, "structure": {"cell": {"a": 4.57, "c": 11.315}, "sites": [["Ba", "2a", 0, 0, 0], ["Al", "4d", 0, 0.5, 0.25], ["Al", "4e", 0, 0, 0.3805]], "relaxed_in": "r²SCAN", "starting_structure": "a calculated one from the Materials Project", "slab": {"atoms": 20, "thickness_A": 17.0, "surface_cell": {"a": 4.57, "b": 6.52, "gamma": 110.5}}}, "ground_state": {"method": "r²SCAN", "program": "dft", "energy_above_hull_meV_per_atom": 0, "magnetic_order": "none"}, "notes_on_the_results": {"notes": ["Another cut of this face gives 0.89 J/m²."]}, "run_times": {"this_property": ["The learned potential PET-OMat, first guess at the structure, which DFT may not use (5 atoms): 7 s on 4 vCPUs (Intel Xeon).", "The learned potential PET-OMat, screening and relaxations of candidate slabs, 3 runs (at most 112 atoms): from 30 s (1 face) to 2.2 min (13 faces) on 16 vCPUs (Intel Xeon), summing to 3.3 min.", "r²SCAN relaxation in a fixed cell, 5 runs (cell with vacuum): from 11 s (15 atoms, 64 k-points, 4 steps) to 43 s (40 atoms, 24 k-points, 5 steps) on 16 vCPUs (AMD EPYC), summing to 2.5 min.", "r²SCAN single point, 6 runs: from 14 s (10 atoms, 972 k-points) to 47 s (40 atoms, 54 k-points, cell with vacuum) on 16 vCPUs, summing to 3.0 min.", "r²SCAN single point, 4 runs: from 15 s (5 atoms, 12×12×12 k-mesh) to 43 s (5 atoms, 2,304 k-points) on 4 vCPUs (AMD EPYC), summing to 1.9 min.", "Together these used 2.5 vCPU-hours.", "These runs were for 5 cuts of its faces together."]}}